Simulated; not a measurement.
{"formula": "SrRu(PO4)2", "space_group": "C2/m", "property": "relaxed structure and formation energy", "method": {"name": "r²SCAN", "program": "dft", "known_error": "On oxides and halides in our tests, it missed measured formation enthalpies by 0.07 eV per atom and volumes by 1% on average. Its competing phases and elements may have used any of our builds. Put on one zero, their energies agreed within 0.13 meV per atom in nine of ten, but about one magnetic run in fifty ended in another state."}, "notes": ["A learned potential took the relaxation's first steps, and DFT finished it. No distortion of lower symmetry was looked for, except any that an order of spins or orbitals brings, so the crystal may be unstable against one.", "The hull is built from a list of measured and predicted phases of these elements, in the same method. Most of those were relaxed by a learned potential and then loosely by DFT, which in a few left the potential's cell as it was.", "In our tests the cohesive energies of 22 transition metals missed by 0.4 eV per atom on average, and a compound carries its elements' errors in proportion.", "A label such as O1 counts that element's sites, in the structure's order.", "The formation energy is relative to fcc Sr (ferromagnetic in r²SCAN, unlike the real metal; the moments lower that metal by about 8 meV per Sr atom), hcp Ru, black P (measured enthalpies usually start from red P or else from white P, which lies higher) and O₂ molecules.", "Our list of phases has no other structure of this formula, so none was compared.", "Its gap is called direct or indirect in the zone of the magnetic cell, which is twice as large as the crystal's primitive cell and folds its bands.", "The calculation leaves out spin–orbit coupling, which is strong on Ru, and can change or remove the moments, and with them the order and any gap.", "r²SCAN can choose the wrong magnetic order, or give one to a crystal that really has none."], "caution": "Some of these results are doubtful; see the notes after them.", "structure": {"cell": {"a": 7.968, "b": 5.23, "c": 7.409, "beta": 94.17}, "sites": [["Sr", "2a", 0, 0, 0], ["Ru", "2c", 0, 0, 0.5], ["P", "4i", 0.3694, 0, 0.7122], ["O", "4i", 0.242, 0, 0.5458], ["O", "4i", 0.3013, 0, 0.8964], ["O", "8j", 0.019, 0.2568, 0.3015]], "relaxed_in": "r²SCAN", "before_relaxation": {"source": "a calculated one, made by putting other elements into a structure from the Materials Project or the Crystallography Open Database and relaxing it with the learned potential PET-OMat", "space_group": "C2/m", "cell": {"a": 8.159, "b": 5.265, "c": 7.469, "beta": 93.2}, "sites": [["Sr", "2a", 0, 0, 0], ["Ru", "2c", 0, 0, 0.5], ["P", "4i", 0.3635, 0, 0.7139], ["O", "4i", 0.2366, 0, 0.5515], ["O", "4i", 0.2985, 0, 0.9003], ["O", "8j", 0.0264, 0.2566, 0.3025]]}}, "values": {"formation_energy_eV_per_atom": -2.345, "energy_above_hull_meV_per_atom": 5, "cohesive_energy_eV_per_atom": 5.48, "band_gap_eV": 0.79, "gap_is_direct": false, "least_direct_gap_eV": 0.81, "density_g_per_cm3": 4.08, "volume_Å3_per_atom": 12.83, "magnetic_order": "antiferromagnetic", "kind_of_order_is_decided_in_this_method": true, "net_moment_μB_per_formula_unit": 0.0, "dimensions_of_bonding": 3, "is_polar": false, "nearest_neighbours_Å": {"P–O": 1.51, "Ru–O": 1.93, "Sr–O": 2.57}, "neighbours": {"Sr": "10 O (2 at 2.57, 4 at 2.60 and 4 at 3.12 Å)", "Ru": "6 O (2 at 1.93 and 4 at 2.01 Å) [RuO₆ octahedron, angles 84 to 96°]", "P": "4 O (1 at 1.51, 1 at 1.54 and 2 at 1.56 Å)", "O1": "1 P at 1.54 Å and 1 Ru at 1.93 Å (P–O–Ru 137°)", "O2": "1 P at 1.51 Å and 3 Sr (1 at 2.57 and 2 at 3.12 Å)", "O3": "1 P at 1.56 Å, 1 Ru at 2.01 Å (P–O–Ru 132°) and 1 Sr at 2.60 Å"}, "shortest_distances_of_other_pairs_Å": {"Sr–P": 3.49, "Sr–Ru": 3.7}, "lowest_mixture_of_other_formulas": [{"formula": "SrP2O6", "space_group": "P2_1/c", "share_of_atoms": 0.75, "formation_energy_eV_per_atom": -2.736, "structure_is_from": "the Materials Project"}, {"formula": "RuO2", "space_group": "P4_2/mnm", "share_of_atoms": 0.25, "formation_energy_eV_per_atom": -1.193, "structure_is_from": "the Materials Project"}], "energy_above_that_mixture_meV_per_atom": 5}, "notes_on_the_results": {"notes": ["Through its 10 O, Sr shares edges with 6 Sr, 2 Ru and 4 P, and corners with 2 P. Through its 6 O, Ru shares edges with 2 Sr, and corners with 6 P. Through its 4 O, P shares edges with 2 Sr, and corners with 1 Sr and 3 Ru.", "Without a U, the gap in r²SCAN of a compound with moments on an open d shell can be several times too narrow."]}, "run_times": {"relaxation_and_ground_state": ["The learned potential PET-MAD, first guess at the structure, which DFT may not use (12 atoms): 15 s on 4 vCPUs (Intel Xeon).", "r²SCAN single point, 7 runs (12 atoms): from 12 s (96 k-points, light settings) to 17 s (128 k-points, spin-polarised, light settings) on 4 vCPUs (AMD EPYC), summing to 1.7 min.", "r²SCAN single point, 7 runs (spin-polarised): from 5 s (24 atoms, 48 k-points, light settings) to 41 s (24 atoms, 128 k-points) on 16 vCPUs (AMD EPYC), summing to 1.8 min.", "r²SCAN relaxation, 2 runs (128 k-points, spin-polarised): 13 s (12 atoms, 7 steps) and 69 s (24 atoms, 6 steps) on 16 vCPUs.", "r²SCAN single point with band energies, 2 runs (24 atoms, 128 k-points, spin-polarised): 30 s (bands at 36 k-points) and 57 s (bands at 247 k-points) on 16 vCPUs (AMD EPYC).", "Together these used 81 vCPU-minutes."]}}